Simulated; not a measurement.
{"formula": "Nd10OSe14", "space_group": "I4_1/acd", "property": "a calculation that gave no result", "of": "the gap in a hybrid whose share of exact exchange follows the crystal's screening", "method": {"name": "a dielectric-dependent hybrid, starting from the crystal as relaxed in r²SCAN+rVV10", "program": "dft", "in_general": "DD-r²SCANH is r²SCAN with a share 1/ε∞ of exact exchange at every range. Elements beyond Ni bring spin–orbit coupling, except beside some lanthanides. Zero-point motion, narrowing wide gaps by up to 1 eV, is omitted. Allowing for both, over 39 solids (Riemelmoser et al., 2026, Nat. Commun. 17, 8323) its mean error was 0.1 eV for gaps under 4.5 eV and 0.4 above. HSE06 rivals it only below 2 eV. The DFT code gives the permittivity and the levels, and our own scripts find the band edges among them.", "caveats": ["Our PAW files hold the 4f electrons of Nd in the core, as those of a trivalent ion, so its 4f moments and levels are left out unless a method treats that shell by name."]}, "notes": ["Its times may leave out other runs that it had begun."], "structure": {"origin_choice": 2, "cell": {"a": 15.652, "c": 20.69}, "sites": [["Nd", "16f", 0.1336, 0.3836, 0.125], ["Nd", "32g", 0.0048, 0.1209, 0.8097], ["Nd", "32g", 0.1298, 0.0271, 0.0474], ["O", "8a", 0, 0.25, 0.375], ["Se", "16e", 0.3541, 0, 0.25], ["Se", "32g", 0.0225, 0.1185, 0.5024], ["Se", "32g", 0.0386, 0.0705, 0.1717], ["Se", "32g", 0.1566, 0.0713, 0.9071]], "relaxed_in": "r²SCAN+rVV10", "starting_structure": "a measured one from the Crystallography Open Database"}, "notes_on_the_results": {"notes": ["For this cell, the quick way to the hybrid's levels needs more memory than its run had here, and the other way might outlast the hours that it's given."]}, "run_times": {"this_calculation": ["r²SCAN DFPT permittivity and Born charges with their ground state (100 atoms, 2×2×2 k-mesh, 4×4×4 k-mesh for the field's response in a reduced basis): 49 min on 32 vCPUs (AMD EPYC).", "The DFT code, check of an input that wasn't run, unfinished: 9 s on 32 vCPUs (AMD EPYC).", "Together these used 26 vCPU-hours."]}}